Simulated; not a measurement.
{"formula": "BaCaTe4", "space_group": "P4/nbm", "property": "point defect", "of": {"defect": "As on Te's site"}, "method": {"name": "HSE06 supercell at one k-point, with the atoms held where r²SCAN+rVV10 left them after a search in PBEsol, and corrected for its size", "program": "VASP 6.6.1, with our DFT code for the band gap and the permittivities, and pydefect 0.10.1 for the correction", "known_error": "Only two deep acceptors' levels were checked, which were 0.06 and 0.13 eV deeper than measured."}, "notes": ["Charges from +1 to −1 were calculated, in a supercell of 48 atoms whose images lie 13.0 Å apart. There, at one mean-value k-point, away from Γ, VASP relaxed nine defect structures with PBEsol, and then, with r²SCAN+rVV10, the best at each charge that the defect held. A relaxation stops, often at its first step in the second functional, once it is predicted to gain under 4 meV more in the first or 8 meV in the second, and that gain is counted. One that runs out of steps may have up to 50 meV left. The size correction (after Kumagai and Oba) uses a static permittivity of 10.6 to 14.0 by axis.", "Only the nearest neighbours are listed, so longer bonds may be left out.", "A shallow level's depth isn't the hybrid's own, since the model takes its mass and permittivity from the study in r²SCAN."], "caution": "The crystal's structure or ground state is in some doubt; see the notes after the results.", "values": {"host_band_gap_eV": 0.85, "stable_charges": [0, -1], "transition_levels": [{"charges": "0/-1", "above_valence_band_eV": 0.03, "below_conduction_band_eV": 0.82, "kind": "shallow acceptor"}]}, "structure": {"origin_choice": 2, "cell": {"a": 7.005, "c": 8.461}, "sites": [["Ba", "2a", 0.25, 0.25, 0], ["Ca", "2b", 0.25, 0.25, 0.5], ["Te", "8m", 0.1091, 0.8909, 0.2734]], "relaxed_in": "r²SCAN+rVV10", "starting_structure": "a calculated one from the Alexandria database"}, "ground_state": {"method": "r²SCAN+rVV10", "program": "our DFT code", "energy_above_hull_meV_per_atom": 34, "magnetic_order": "none"}, "notes_on_the_results": {"notes": ["VASP then ran HSE06 on two of the defect's structures and on the perfect cell, with the atoms held. Those are the states that were stable in r²SCAN or might become so, and the hybrid hasn't tested any other charge. The valence-band top is the perfect cell's highest level, moved by r²SCAN's step from its k-point to the true top, and the gap of 0.9 eV is HSE06's by our DFT code. These values leave out spin–orbit coupling, which narrows the ground state's gap by 0.05 eV.", "As the Fermi level rises through the gap, the defect's charge goes from 0 to −1. (0/−1) is shallow: no deeper state of its hole was found, and a hydrogen-like model with a calculated band mass of 0.36 free-electron masses binds it by roughly 0.03 eV. No positive state was found to be stable in the gap.", "Counting from the valence-band top, the study from r²SCAN+rVV10's energies, in the same gap, has (0/−1) shallow, about 0.03 eV from the valence-band top by a hydrogen-like model.", "At a charge of −1, it has 1 Te at 2.68 Å and 2 Ca at 3.11 to 3.15 Å, where Te had 1 Te at 2.79 Å and 2 Ca at 3.31 Å.", "The remaining notes are on the crystal's structure and ground state.", "In r²SCAN+rVV10, a gap as narrow as this crystal's is often half the real one, or less."]}, "run_times": {"this_property": ["Our DFT code, r²SCAN single point, 2 runs (12 atoms): 8 s (36 k-points) and 15 s (96 k-points) on 4 vCPUs.", "Our DFT code, r²SCAN single point with band energies, 3 runs (12 atoms): from 11 s (54 k-points, bands at 4 k-points) to 2.0 min (64 k-points, bands at 39 k-points) on 4 vCPUs, summing to 2.4 min.", "Our DFT code, HSE06 single point with band energies (12 atoms, 32 k-points, bands at 1 k-point): 91 s on 16 vCPUs (Intel Xeon 6975P-C).", "Our DFT code, r²SCAN DFPT Γ-point phonons, permittivity and Born charges with their ground state (12 atoms, 64 k-points, further k-points of its own for the field's response): 81 s on 16 vCPUs (AMD EPYC).", "pydefect, finite-size charge corrections, 9 runs: 2 to 3 s each on 4 vCPUs (AMD EPYC), summing to 22 s.", "Its runs, timed or not, include those on the perfect crystal, and the semilocal search for the defect's structures."]}}